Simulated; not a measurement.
{"material": "amorphous Nb₂O₅ on GaAs", "family": "amorphous insulators on silicon, germanium and other cubic channels", "design": {"channel": "GaAs", "host": "Nb", "guest": null, "share": 0.3, "nitrogen": 0}, "what": "one periodic stack of amorphous Nb₂O₅ and GaAs(001), with two interfaces", "formula": "Ga48Nb36As40O102", "method": "A stack is periodic, with two abrupt interfaces on GaAs(001), and has no native oxide, interlayer, hydrogen or fixed charge. Both of the channel's faces end in Ga. The insulator has just enough extra anions to take the electrons of the faces' cut bonds. The insulator was melted and quenched between the faces by the learned potential PET-MAD, with every mass set to 25 u, under restraints that keep the channel whole, its back bonds free of anions, the anions apart and the film unpolarised. Then r²SCAN relaxed it for up to about eight steps at one k-point, with the channel's inner planes held, and lined up the two sides by the potentials at their atoms. The insulator's edges are medians over 6 cells of the glass alone, which PET-MAD quenched and r²SCAN relaxed. They are from PBE0 with 1/ε∞ of exact exchange, in one snapshot of PET-MAD's zero-point and 300 K vibrations. The channel's edges are HSE06's at r²SCAN's lattice, with the valence edge raised as spin–orbit coupling raises r²SCAN's. The code is our DFT code, but for the channel's lattice and spin–orbit shift and the glass's ε∞, which are VASP's.", "check_against_measurements": {"summary": "This method failed its check, against internal photoemission from one group on 12 channels and photoemission from seven groups on silicon. Between channels, a change in the insulator's conduction edge over the channel's valence edge was 0.68 eV off (root mean square), where 0.5 was allowed and predicting no change gives 0.70. A change of insulator was 0.69 eV off for electrons, against 0.64, and 0.87 for holes, against 0.92. Without silica, both were about twice as far off as predicting no change. Against internal photoemission, the conduction edges of insulators other than silica lay 0.5 eV too low on silicon, on average, and 0.5 eV too high on germanium. Barriers for holes were 0.7 eV too high on average, and Al₂O₃'s and HfO₂'s on silicon 0.9 to 2.3 eV too high. Nine of the alloy channels weren't compared, SiGe among them. The channel's gap, which the barrier for electrons subtracts, is unchecked, as are the density, the permittivity and the bonds.", "properties": {}}, "caveats": ["The potential feels no long-range field, and it sets where the ions near the interface end up, and so the interface's dipole. Melting eight pairs again in r²SCAN moved their mean barriers by up to 0.7 eV, and the standard errors leave that out.", "A stack has a gap if r²SCAN gives it over 0.3 eV at its one k-point. The others are averaged in, and the mean is unsound if they are the majority.", "By our own rule, a cell is partly crystallised if its cations' strongest Bragg peak is over half a perfect crystal's. Glassy ones have 0.15 to 0.4 of it, and some lie between.", "The hybrid's gaps of these glasses can miss those of real films by about 2 eV either way. Silica's is 9.9 eV against a measured 8.9 (Afanas'ev and Stesmans, 2000)."], "this_stack": {"electron_barrier_ev": 0.712, "hole_barrier_ev": 3.324, "r2scan_gap_at_one_k_point_ev": 1.427}, "mean_of_all_stacks": {"electron_barrier_ev": 0.616, "hole_barrier_ev": 3.42, "percent_with_a_gap": 90.0}, "partly_crystallised": false, "strongest_bragg_peak_of_the_cations": 0.19, "mean_atom_of_the_channel_faces": {"bonds_to_insulator_anions": 2.125, "bonds_to_insulator_cations": 0.062, "bonds_along_the_face": 0.0, "share_with_under_four_bonds": 0.0}, "largest_force_left_ev_angstrom": 0.297, "quench_ps": 13.8, "structure_from_learned_potential": {"lattice_angstrom": [[11.336, 0.0, 0.0], [0.0, 11.336, 0.0], [0.0, 0.0, 37.812]], "sites_fractional": [["Ga", 0.9846, 0.9939, 0.3763], ["Ga", 0.2724, 0.2708, 0.3737], ["Ga", 0.0221, 0.5239, 0.3714], ["Ga", 0.2112, 0.7353, 0.3779], ["Ga", 0.4983, 0.0195, 0.3731], ["Ga", 0.7268, 0.2242, 0.3695], ["Ga", 0.4816, 0.4978, 0.3697], ["Ga", 0.7717, 0.7962, 0.3819], ["As", 0.1291, 0.3771, 0.3366], ["As", 0.3725, 0.1314, 0.3345], ["As", 0.1134, 0.8733, 0.3374], ["As", 0.3635, 0.6363, 0.3377], ["As", 0.6246, 0.378, 0.3368], ["As", 0.8796, 0.1267, 0.3357], ["As", 0.6195, 0.8738, 0.3405], ["As", 0.8717, 0.6392, 0.3402], ["Ga", 0.0039, 0.2534, 0.2994], ["Ga", 0.245, 0.9975, 0.3004], ["Ga", 0.9965, 0.7475, 0.2994], ["Ga", 0.2516, 0.5027, 0.2996], ["Ga", 0.5019, 0.253, 0.2984], ["Ga", 0.7478, 0.9972, 0.3008], ["Ga", 0.4991, 0.7492, 0.3008], ["Ga", 0.7548, 0.5063, 0.3013], ["As", 0.125, 0.125, 0.2623], ["As", 0.375, 0.375, 0.2623], ["As", 0.125, 0.625, 0.2623], ["As", 0.375, 0.875, 0.2623], ["As", 0.625, 0.125, 0.2623], ["As", 0.875, 0.375, 0.2623], ["As", 0.625, 0.625, 0.2623], ["As", 0.875, 0.875, 0.2623], ["Ga", 0.0, 0.0, 0.2249], ["Ga", 0.25, 0.25, 0.2249], ["Ga", 0.0, 0.5, 0.2249], ["Ga", 0.25, 0.75, 0.2249], ["Ga", 0.5, 0.0, 0.2249], ["Ga", 0.75, 0.25, 0.2249], ["Ga", 0.5, 0.5, 0.2249], ["Ga", 0.75, 0.75, 0.2249], ["As", 0.125, 0.375, 0.1874], ["As", 0.375, 0.125, 0.1874], ["As", 0.125, 0.875, 0.1874], ["As", 0.375, 0.625, 0.1874], ["As", 0.625, 0.375, 0.1874], ["As", 0.875, 0.125, 0.1874], ["As", 0.625, 0.875, 0.1874], ["As", 0.875, 0.625, 0.1874], ["Ga", 0.0, 0.25, 0.1499], ["Ga", 0.25, 0.0, 0.1499], ["Ga", 0.0, 0.75, 0.1499], ["Ga", 0.25, 0.5, 0.1499], ["Ga", 0.5, 0.25, 0.1499], ["Ga", 0.75, 0.0, 0.1499], ["Ga", 0.5, 0.75, 0.1499], ["Ga", 0.75, 0.5, 0.1499], ["As", 0.125, 0.125, 0.1124], ["As", 0.375, 0.375, 0.1124], ["As", 0.125, 0.625, 0.1124], ["As", 0.375, 0.875, 0.1124], ["As", 0.625, 0.125, 0.1124], ["As", 0.875, 0.375, 0.1124], ["As", 0.625, 0.625, 0.1124], ["As", 0.875, 0.875, 0.1124], ["Ga", 0.9935, 0.0028, 0.0738], ["Ga", 0.2497, 0.2521, 0.0756], ["Ga", 0.9988, 0.4969, 0.0734], ["Ga", 0.2459, 0.754, 0.0762], ["Ga", 0.498, 0.0025, 0.0746], ["Ga", 0.7484, 0.2556, 0.0759], ["Ga", 0.5007, 0.5001, 0.0744], ["Ga", 0.7502, 0.7521, 0.0739], ["As", 0.1264, 0.3691, 0.0357], ["As", 0.3697, 0.1275, 0.0388], ["As", 0.1267, 0.8813, 0.0388], ["As", 0.3672, 0.6235, 0.04], ["As", 0.6352, 0.3826, 0.036], ["As", 0.8594, 0.1325, 0.0366], ["As", 0.624, 0.8799, 0.0348], ["As", 0.8766, 0.6293, 0.0363], ["Ga", 0.0088, 0.2315, 0.9995], ["Ga", 0.2382, 0.0108, 0.9959], ["Ga", 0.0327, 0.7288, 0.0024], ["Ga", 0.232, 0.5173, 1.0], ["Ga", 0.5185, 0.2376, 0.0051], ["Ga", 0.718, 0.0285, 0.9953], ["Ga", 0.4607, 0.7781, 0.0067], ["Ga", 0.7405, 0.5289, 0.9969], ["Nb", 0.9956, 0.9702, 0.9539], ["O", 0.5471, 0.2976, 0.5352], ["O", 0.1591, 0.8582, 0.7937], ["O", 0.1211, 0.3925, 0.5984], ["O", 0.1845, 0.9228, 0.5564], ["Nb", 0.8768, 0.3533, 0.4394], ["O", 0.6811, 0.7324, 0.9125], ["O", 0.958, 0.4211, 0.7795], ["Nb", 0.8678, 0.2217, 0.8509], ["O", 0.2192, 0.7189, 0.9163], ["Nb", 0.3067, 0.5708, 0.7841], ["O", 0.9601, 0.0668, 0.6769], ["Nb", 0.5665, 0.6538, 0.9311], ["O", 0.3921, 0.2787, 0.7677], ["O", 0.2283, 0.4353, 0.8105], ["O", 0.8055, 0.1015, 0.8768], ["O", 0.3111, 0.1261, 0.962], ["O", 0.049, 0.8566, 0.8522], ["O", 0.5481, 0.3816, 0.4505], ["O", 0.9488, 0.315, 0.5414], ["Nb", 0.6574, 0.5949, 0.4419], ["O", 0.6015, 0.1293, 0.4636], ["Nb", 0.0984, 0.9674, 0.6972], ["Nb", 0.444, 0.1259, 0.9378], ["O", 0.8437, 0.9417, 0.3989], ["O", 0.9157, 0.1978, 0.6178], ["O", 0.0791, 0.0873, 0.9839], ["O", 0.8359, 0.0613, 0.4713], ["O", 0.195, 0.1859, 0.6525], ["O", 0.2602, 0.2312, 0.4216], ["O", 0.979, 0.3063, 0.9568], ["O", 0.5818, 0.1036, 0.9749], ["O", 0.4088, 0.237, 0.902], ["O", 0.9632, 0.4164, 0.4041], ["O", 0.1462, 0.3506, 0.7442], ["Nb", 0.3827, 0.3072, 0.5412], ["O", 0.4181, 0.9712, 0.9173], ["O", 0.7676, 0.2851, 0.8153], ["Nb", 0.9281, 0.964, 0.862], ["O", 0.5947, 0.6426, 0.4807], ["O", 0.131, 0.1303, 0.7225], ["O", 0.1886, 0.926, 0.9477], ["O", 0.3128, 0.4586, 0.9608], ["O", 0.1118, 0.5564, 0.5359], ["O", 0.826, 0.2346, 0.7188], ["O", 0.1064, 0.0391, 0.4064], ["Nb", 0.7974, 0.4226, 0.7867], ["O", 0.3455, 0.7198, 0.7597], ["O", 0.5429, 0.426, 0.694], ["O", 0.1209, 0.6195, 0.3939], ["O", 0.8234, 0.1171, 0.5479], ["Nb", 0.1158, 0.8349, 0.6038], ["O", 0.3594, 0.28, 0.5927], ["O", 0.0155, 0.3246, 0.6769], ["O", 0.0343, 0.0972, 0.5219], ["O", 0.0203, 0.3029, 0.8386], ["O", 0.3283, 0.2013, 0.7101], ["Nb", 0.8926, 0.2133, 0.6734], ["O", 0.6101, 0.705, 0.844], ["O", 0.545, 0.5779, 0.4059], ["O", 0.3079, 0.7136, 0.5138], ["O", 0.952, 0.0843, 0.8287], ["Nb", 0.778, 0.6846, 0.8477], ["O", 0.2656, 0.6715, 0.8461], ["O", 0.7569, 0.2834, 0.4911], ["O", 0.4374, 0.7414, 0.8955], ["O", 0.2781, 0.4702, 0.4551], ["O", 0.391, 0.0144, 0.4101], ["Nb", 0.2088, 0.2544, 0.6103], ["Nb", 0.0837, 0.3982, 0.549], ["Nb", 0.2969, 0.8716, 0.7706], ["O", 0.1332, 0.151, 0.5791], ["Nb", 0.9269, 0.423, 0.9264], ["O", 0.9778, 0.8137, 0.9635], ["O", 0.7186, 0.4289, 0.744], ["O", 0.7362, 0.2779, 0.6602], ["Nb", 0.1046, 0.342, 0.7979], ["O", 0.4824, 0.295, 0.9603], ["O", 0.9788, 0.2772, 0.4711], ["Nb", 0.3259, 0.8404, 0.9357], ["O", 0.7836, 0.4796, 0.4519], ["O", 0.632, 0.1026, 0.3898], ["O", 0.3649, 0.4891, 0.7457], ["O", 0.9992, 0.0066, 0.9064], ["O", 0.2294, 0.004, 0.4803], ["O", 0.8393, 0.0128, 0.9631], ["O", 0.3742, 0.0277, 0.7758], ["O", 0.3914, 0.3792, 0.3898], ["O", 0.0626, 0.5076, 0.915], ["Nb", 0.4006, 0.3978, 0.9245], ["Nb", 0.4151, 0.3556, 0.7179], ["O", 0.1388, 0.8968, 0.6503], ["O", 0.5559, 0.2253, 0.7207], ["Nb", 0.2923, 0.1558, 0.7594], ["Nb", 0.1622, 0.2834, 0.6999], ["Nb", 0.1854, 0.5919, 0.8867], ["O", 0.6366, 0.9096, 0.4365], ["O", 0.2428, 0.9278, 0.7259], ["Nb", 0.7161, 0.0362, 0.4333], ["O", 0.9088, 0.7167, 0.8103], ["Nb", 0.0677, 0.7228, 0.8183], ["Nb", 0.2432, 0.9871, 0.4297], ["O", 0.2926, 0.4633, 0.8895], ["O", 0.2867, 0.3897, 0.6847], ["O", 0.9853, 0.9632, 0.5928], ["O", 0.7557, 0.7091, 0.4211], ["O", 0.2362, 0.8322, 0.4176], ["O", 0.7901, 0.2356, 0.4155], ["O", 0.3593, 0.4738, 0.5469], ["Nb", 0.6742, 0.3167, 0.7057], ["O", 0.7531, 0.5505, 0.8112], ["O", 0.4387, 0.5835, 0.8134], ["O", 0.6203, 0.6141, 0.9771], ["O", 0.1303, 0.6232, 0.9833], ["O", 0.0095, 0.7298, 0.6047], ["Nb", 0.3604, 0.3516, 0.4429], ["Nb", 0.2669, 0.6247, 0.5478], ["O", 0.243, 0.7208, 0.588], ["O", 0.8319, 0.5887, 0.8798], ["Nb", 0.8884, 0.173, 0.5039], ["Nb", 0.9554, 0.1119, 0.5795], ["O", 0.8617, 0.3344, 0.8892], ["Nb", 0.1993, 0.0502, 0.5286], ["O", 0.4072, 0.8473, 0.8173], ["O", 0.007, 0.8736, 0.7186], ["O", 0.0602, 0.6024, 0.8533], ["O", 0.8155, 0.4914, 0.9551], ["O", 0.3993, 0.2718, 0.4877], ["O", 0.3354, 0.1328, 0.5398], ["Nb", 0.5898, 0.2738, 0.4853], ["O", 0.4396, 0.7301, 0.9593], ["O", 0.3583, 0.8941, 0.9867], ["O", 0.5264, 0.4965, 0.9126], ["O", 0.2003, 0.315, 0.5278], ["O", 0.1434, 0.6281, 0.7829], ["Nb", 0.4426, 0.7224, 0.8445], ["O", 0.808, 0.8537, 0.8578], ["O", 0.1713, 0.1893, 0.7933]]}, "structure_after_r2scan": {"lattice_angstrom": [[11.336, 0.0, 0.0], [0.0, 11.336, 0.0], [0.0, 0.0, 37.812]], "sites_fractional": [["Ga", 0.9912, 0.9925, 0.3733], ["Ga", 0.2729, 0.2645, 0.3727], ["Ga", 0.0266, 0.5229, 0.3763], ["Ga", 0.216, 0.7361, 0.3772], ["Ga", 0.506, 0.0182, 0.3718], ["Ga", 0.7367, 0.2308, 0.3712], ["Ga", 0.4814, 0.4946, 0.3735], ["Ga", 0.7803, 0.7834, 0.3775], ["As", 0.1266, 0.3759, 0.3389], ["As", 0.3766, 0.1297, 0.3337], ["As", 0.1169, 0.8703, 0.3358], ["As", 0.3674, 0.6332, 0.3392], ["As", 0.6246, 0.3785, 0.3387], ["As", 0.8806, 0.1285, 0.3355], ["As", 0.6231, 0.8705, 0.3395], ["As", 0.8794, 0.6309, 0.3398], ["Ga", 0.0046, 0.2545, 0.2994], ["Ga", 0.2463, 0.9973, 0.2997], ["Ga", 0.9974, 0.7464, 0.2986], ["Ga", 0.2511, 0.5019, 0.3007], ["Ga", 0.5043, 0.2551, 0.2985], ["Ga", 0.7484, 0.9979, 0.3005], ["Ga", 0.4984, 0.7477, 0.3006], ["Ga", 0.7537, 0.5043, 0.3013], ["As", 0.125, 0.125, 0.2623], ["As", 0.375, 0.375, 0.2623], ["As", 0.125, 0.625, 0.2623], ["As", 0.375, 0.875, 0.2623], ["As", 0.625, 0.125, 0.2623], ["As", 0.875, 0.375, 0.2623], ["As", 0.625, 0.625, 0.2623], ["As", 0.875, 0.875, 0.2623], ["Ga", 0.0, 0.0, 0.2249], ["Ga", 0.25, 0.25, 0.2249], ["Ga", 0.0, 0.5, 0.2249], ["Ga", 0.25, 0.75, 0.2249], ["Ga", 0.5, 0.0, 0.2249], ["Ga", 0.75, 0.25, 0.2249], ["Ga", 0.5, 0.5, 0.2249], ["Ga", 0.75, 0.75, 0.2249], ["As", 0.125, 0.375, 0.1874], ["As", 0.375, 0.125, 0.1874], ["As", 0.125, 0.875, 0.1874], ["As", 0.375, 0.625, 0.1874], ["As", 0.625, 0.375, 0.1874], ["As", 0.875, 0.125, 0.1874], ["As", 0.625, 0.875, 0.1874], ["As", 0.875, 0.625, 0.1874], ["Ga", 0.0, 0.25, 0.1499], ["Ga", 0.25, 0.0, 0.1499], ["Ga", 0.0, 0.75, 0.1499], ["Ga", 0.25, 0.5, 0.1499], ["Ga", 0.5, 0.25, 0.1499], ["Ga", 0.75, 0.0, 0.1499], ["Ga", 0.5, 0.75, 0.1499], ["Ga", 0.75, 0.5, 0.1499], ["As", 0.125, 0.125, 0.1124], ["As", 0.375, 0.375, 0.1124], ["As", 0.125, 0.625, 0.1124], ["As", 0.375, 0.875, 0.1124], ["As", 0.625, 0.125, 0.1124], ["As", 0.875, 0.375, 0.1124], ["As", 0.625, 0.625, 0.1124], ["As", 0.875, 0.875, 0.1124], ["Ga", 0.9955, 0.0007, 0.0743], ["Ga", 0.251, 0.2499, 0.0754], ["Ga", 0.0002, 0.4945, 0.0732], ["Ga", 0.2492, 0.7512, 0.0761], ["Ga", 0.5006, 0.9994, 0.075], ["Ga", 0.7506, 0.2531, 0.076], ["Ga", 0.503, 0.4974, 0.0748], ["Ga", 0.7517, 0.7493, 0.0739], ["As", 0.1278, 0.3654, 0.0348], ["As", 0.3683, 0.1191, 0.0392], ["As", 0.1279, 0.8791, 0.0397], ["As", 0.3726, 0.6213, 0.0398], ["As", 0.6347, 0.3769, 0.0365], ["As", 0.864, 0.1294, 0.0369], ["As", 0.6292, 0.8796, 0.0351], ["As", 0.8741, 0.6226, 0.0359], ["Ga", 0.012, 0.2233, 0.9986], ["Ga", 0.2374, 0.0038, 0.9949], ["Ga", 0.0329, 0.7251, 0.0051], ["Ga", 0.2364, 0.5158, 0.0007], ["Ga", 0.5182, 0.2279, 0.0074], ["Ga", 0.7258, 0.0272, 0.9954], ["Ga", 0.4695, 0.7746, 0.0073], ["Ga", 0.7397, 0.5166, 0.9962], ["Nb", 0.9976, 0.9599, 0.9522], ["O", 0.5571, 0.2604, 0.5332], ["O", 0.1747, 0.7997, 0.7921], ["O", 0.1216, 0.3532, 0.5824], ["O", 0.1922, 0.8869, 0.5485], ["Nb", 0.8803, 0.3556, 0.4463], ["O", 0.7059, 0.7164, 0.9162], ["O", 0.9645, 0.3634, 0.7817], ["Nb", 0.8785, 0.1767, 0.8518], ["O", 0.2381, 0.6977, 0.9213], ["Nb", 0.3196, 0.5095, 0.7823], ["O", 0.9722, 0.9948, 0.6733], ["Nb", 0.5792, 0.6486, 0.9305], ["O", 0.3877, 0.2071, 0.7609], ["O", 0.2437, 0.3667, 0.8062], ["O", 0.8099, 0.0574, 0.8758], ["O", 0.3187, 0.1175, 0.9627], ["O", 0.0528, 0.809, 0.8504], ["O", 0.5478, 0.3514, 0.449], ["O", 0.9462, 0.2423, 0.5488], ["Nb", 0.6682, 0.6012, 0.4429], ["O", 0.616, 0.1013, 0.4618], ["Nb", 0.1144, 0.9107, 0.6904], ["Nb", 0.4517, 0.1158, 0.9382], ["O", 0.8505, 0.9308, 0.3953], ["O", 0.9086, 0.1256, 0.6172], ["O", 0.0804, 0.08, 0.9821], ["O", 0.8472, 0.0415, 0.4649], ["O", 0.1824, 0.1814, 0.645], ["O", 0.2638, 0.2078, 0.4202], ["O", 0.9758, 0.2947, 0.9558], ["O", 0.5865, 0.0999, 0.9759], ["O", 0.4233, 0.2299, 0.9035], ["O", 0.9712, 0.4309, 0.4145], ["O", 0.1401, 0.2979, 0.7419], ["Nb", 0.3934, 0.2594, 0.5377], ["O", 0.4235, 0.9641, 0.9181], ["O", 0.774, 0.24, 0.8173], ["Nb", 0.9288, 0.9137, 0.8592], ["O", 0.6149, 0.6684, 0.4801], ["O", 0.1315, 0.0784, 0.7167], ["O", 0.1934, 0.9181, 0.9472], ["O", 0.3202, 0.466, 0.9606], ["O", 0.0977, 0.4945, 0.5238], ["O", 0.8204, 0.1443, 0.7166], ["O", 0.1079, 0.0411, 0.404], ["Nb", 0.804, 0.3689, 0.7864], ["O", 0.3533, 0.6614, 0.757], ["O", 0.553, 0.3588, 0.6937], ["O", 0.1268, 0.6235, 0.3959], ["O", 0.8205, 0.0588, 0.5426], ["Nb", 0.1196, 0.7906, 0.5974], ["O", 0.3616, 0.2493, 0.5893], ["O", 0.0009, 0.2628, 0.6786], ["O", 0.0346, 0.0593, 0.5159], ["O", 0.0387, 0.2366, 0.8373], ["O", 0.3241, 0.146, 0.7025], ["Nb", 0.894, 0.1405, 0.6723], ["O", 0.6133, 0.642, 0.849], ["O", 0.5456, 0.5676, 0.4112], ["O", 0.2932, 0.6562, 0.5041], ["O", 0.9494, 0.031, 0.8262], ["Nb", 0.7797, 0.6295, 0.8459], ["O", 0.2723, 0.6503, 0.8534], ["O", 0.766, 0.2567, 0.4903], ["O", 0.4531, 0.7296, 0.8952], ["O", 0.2757, 0.4289, 0.4623], ["O", 0.4065, 0.0171, 0.4099], ["Nb", 0.2045, 0.2243, 0.6002], ["Nb", 0.0733, 0.3324, 0.5311], ["Nb", 0.3115, 0.8148, 0.7693], ["O", 0.1324, 0.0981, 0.5762], ["Nb", 0.9203, 0.4056, 0.9245], ["O", 0.9774, 0.8091, 0.966], ["O", 0.7289, 0.3472, 0.7436], ["O", 0.74, 0.2108, 0.6587], ["Nb", 0.1162, 0.2763, 0.7953], ["O", 0.4812, 0.2918, 0.9636], ["O", 0.9866, 0.2868, 0.4831], ["Nb", 0.3324, 0.8319, 0.9368], ["O", 0.7775, 0.4735, 0.4585], ["O", 0.6444, 0.1008, 0.3885], ["O", 0.3893, 0.4251, 0.7462], ["O", 0.9992, 0.9655, 0.9031], ["O", 0.2381, 0.9987, 0.4763], ["O", 0.8443, 0.0107, 0.962], ["O", 0.3815, 0.9724, 0.7758], ["O", 0.384, 0.3761, 0.3919], ["O", 0.0598, 0.4955, 0.921], ["Nb", 0.4116, 0.3889, 0.9273], ["Nb", 0.4186, 0.2908, 0.7157], ["O", 0.1632, 0.8521, 0.6434], ["O", 0.5547, 0.1512, 0.7167], ["Nb", 0.288, 0.0788, 0.7512], ["Nb", 0.1614, 0.2372, 0.6969], ["Nb", 0.1897, 0.5653, 0.8942], ["O", 0.6413, 0.8902, 0.43], ["O", 0.2574, 0.8998, 0.7261], ["Nb", 0.726, 0.0133, 0.4272], ["O", 0.9243, 0.6548, 0.8107], ["Nb", 0.0804, 0.669, 0.8198], ["Nb", 0.2514, 0.9974, 0.4259], ["O", 0.2922, 0.4388, 0.8914], ["O", 0.2876, 0.3475, 0.6871], ["O", 0.9927, 0.9122, 0.5843], ["O", 0.7719, 0.6982, 0.4178], ["O", 0.2469, 0.8423, 0.4136], ["O", 0.8027, 0.248, 0.4168], ["O", 0.352, 0.4231, 0.539], ["Nb", 0.6764, 0.2421, 0.7041], ["O", 0.7555, 0.5037, 0.808], ["O", 0.4323, 0.5339, 0.8163], ["O", 0.6185, 0.6013, 0.9774], ["O", 0.1321, 0.6218, 0.9861], ["O", 0.0116, 0.6915, 0.6059], ["Nb", 0.3637, 0.3249, 0.4431], ["Nb", 0.2497, 0.5663, 0.5373], ["O", 0.2261, 0.6677, 0.5765], ["O", 0.8369, 0.5399, 0.8801], ["Nb", 0.8871, 0.1343, 0.5031], ["Nb", 0.9531, 0.0643, 0.5756], ["O", 0.8771, 0.2954, 0.8879], ["Nb", 0.2063, 0.0229, 0.5253], ["O", 0.4216, 0.7915, 0.8138], ["O", 0.0427, 0.7999, 0.7113], ["O", 0.0752, 0.558, 0.857], ["O", 0.8071, 0.4657, 0.954], ["O", 0.4091, 0.2283, 0.4849], ["O", 0.3513, 0.0887, 0.5403], ["Nb", 0.5973, 0.2434, 0.4824], ["O", 0.469, 0.7468, 0.9587], ["O", 0.3518, 0.8786, 0.9881], ["O", 0.5325, 0.4879, 0.9132], ["O", 0.2033, 0.2403, 0.5226], ["O", 0.1602, 0.5689, 0.7862], ["Nb", 0.4415, 0.6787, 0.8467], ["O", 0.8108, 0.7996, 0.8524], ["O", 0.1743, 0.1219, 0.7864]]}, "definitions": "The barrier for holes is the channel's valence edge less the insulator's, and that for electrons is the insulator's conduction edge less the channel's. By our own rule, the glass's valence edge passes over one filled level for every 20 anions, which in oxides usually puts it 0.2 to 0.7 eV under the highest, and with nitrogen can put it further. Its conduction edge passes over up to as many empty levels that are spread over fewer than ten atoms.", "run_times": ["r²SCAN and HSE06 on the channel's crystal in our DFT code (8 atoms): 46 s on 16 vCPUs (Intel Xeon).", "melt, quench and vibrations of the glass with PET-MAD, 6 runs (98 atoms): 1,696 to 1,790 s each on 4 vCPUs (Intel Xeon).", "r²SCAN relaxation of the glass in our DFT code, 6 runs (98 atoms): 217 to 749 s each on 16 vCPUs (AMD EPYC, Intel Xeon).", "levels of the glass in our DFT code, once with HSE06 and twice with dielectric-dependent PBE0, 6 runs (98 atoms): 242 to 459 s each on 16 vCPUs (AMD EPYC).", "melt and quench of the insulator on the channel with PET-MAD, 10 runs (226 atoms): 1,109 to 1,940 s each on 16 vCPUs (AMD EPYC).", "r²SCAN relaxation of the stack in our DFT code, 10 runs (226 atoms): 314 to 863 s each on 16 vCPUs (AMD EPYC, Intel Xeon)."]}